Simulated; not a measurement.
{"formula": "Ca2Pd4GeSi", "space_group": "P-3m1", "property": "electric field gradients and quadrupole couplings", "method": {"name": "r²SCAN", "program": "our DFT code", "known_error": "In our tests on 74 crystals, 83 quadrupole couplings of various elements lay typically 10% from the measured ones, and within 25% four times in five, though small ones can be far off."}, "notes": ["The gradients are for atoms at rest. Vzz is the tensor's principal value of largest size. A coupling is the size of eQVzz/h, for the isotope's tabulated quadrupole moment Q (Stone, IAEA, INDC(NDS)-0833, 2021). A site's number counts its element's sites in the structure's order."], "caution": "Some of these results are doubtful; see the notes after them.", "values": {"sites": {"Ca": {"Vzz_1e21_V_per_m2": -2.62, "asymmetry": 0.0, "Vzz_axis": "along c (towards a neighbouring Pd)", "isotope": "43Ca", "quadrupole_coupling_size_MHz": 2.59, "highest_NQR_line_MHz": 0.555}, "Pd1": {"Vzz_1e21_V_per_m2": 7.04, "asymmetry": 0.0, "isotope": "105Pd", "quadrupole_coupling_size_MHz": 112, "highest_NQR_line_MHz": 33.7}, "Pd2": {"Vzz_1e21_V_per_m2": 5.79, "asymmetry": 0.0, "isotope": "105Pd", "quadrupole_coupling_size_MHz": 92.4, "highest_NQR_line_MHz": 27.7}, "Ge": {"Vzz_1e21_V_per_m2": 10.0, "asymmetry": 0.0, "isotope": "73Ge", "quadrupole_coupling_size_MHz": 47.6, "highest_NQR_line_MHz": 7.93}, "Si": {"Vzz_1e21_V_per_m2": 4.06, "asymmetry": 0.0}}}, "structure": {"cell": {"a": 4.28, "c": 9.728}, "sites": [["Ca", "2d", "1/3", "2/3", 0.2509], ["Pd", "2d", "1/3", "2/3", 0.5573], ["Pd", "2d", "1/3", "2/3", 0.9391], ["Ge", "1a", 0, 0, 0], ["Si", "1b", 0, 0, 0.5]], "relaxed_in": "r²SCAN", "starting_structure": "a calculated one from the Open Quantum Materials Database"}, "ground_state": {"method": "r²SCAN", "program": "our DFT code", "energy_above_hull_meV_per_atom": 94, "magnetic_order": "none"}, "notes_on_the_results": {"notes": ["The gradient at Pd1 and Pd2 is what is left of large parts that cancel. In our repeats of gradients over 0.3 × 10²¹ V/m² that passed our other checks, our DFT code's and VASP's sizes differed by over a quarter at 3 of 36 sites of Pd and 12 of 55 of Pt.", "At Pd1, Pd2, Ge and Si, a coarser mesh of k-points may change the gradient by up to a quarter, or by 0.04 × 10²¹ V/m² where it is small."]}, "run_times": {"this_property": ["Our DFT code, r²SCAN single point with electric field gradients, 2 runs (8 atoms): 10 s (1,575 k-points) and 19 s (3,087 k-points) on 16 vCPUs (Intel Xeon)."]}}